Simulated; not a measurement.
{"formula": "SiC", "crystal": "3C-SiC", "space_group": "F-43m", "property": "how much a point defect lowers the lattice thermal conductivity", "of": {"defect": "P between the atoms", "charge": 1, "unpaired_electrons": 0, "masses_amu": {"P": 31.0}, "1e20_per_cm3_as_percent_of_the_atoms": 0.1}, "series": ["Defects between the atoms in 3C-SiC, at a charge of +1, as scatterers of heat", "P between the atoms in 3C-SiC, at each charge, as a scatterer of heat", "P between the atoms in different crystals, at a charge of +1, as a scatterer of heat"], "method": {"programs": "VASP 6.6.1 for the forces, phono3py 4.13 for three-phonon scattering and the Boltzmann equation, FourPhonon 1.3 for four-phonon scattering, and our own scripts for the sum over the three lowest branches, isotope scattering (by Tamura's formula), relaxations, force constants and T-matrix", "steps": ["The defect's spin and starting structure were taken from a separate search of ours in VASP, among several structures. ", "It was relaxed in r²SCAN in supercells of 64 and 216 sites, and from r²SCAN's structure in HSE06 and in PBEsol in 64, each at that method's own lattice constants, in a uniform background charge. Since one k-point can distort a defect in the small supercell, r²SCAN relaxed it there with 4 symmetric ones, and the force that one alone then leaves was taken out of the other two methods' relaxations. Its distances and stretching constants are given for the large supercell in r²SCAN, and for the small one in the other two.", "In each of those, force constants were calculated for the guest and its first neighbours, and for any far-moved or spin-bearing atoms and their neighbours, by moves of ±0.02 Å, with symmetry used for equivalent atoms. In r²SCAN's small supercell that was done for the nearest 19 atoms, out to about the second neighbours, and every method takes the outer ones' part from there. HSE06 and PBEsol take the change from the small supercell to the large one from r²SCAN. Further out, to about 8 Å, the change in the force constants comes from the defect's strain and the pure crystal's third-order constants.", "Each phonon's rate of scattering is the T-matrix's, which holds to all orders for one defect in an endless crystal (after Mingo and others, 2010). It's averaged over the defect's orientations, multiplied by the concentration, and added to the phonon's other rates. A rate that is given for a frequency is a weighted mean over the phonons within about 12% of it, each scaled to it as the fourth power (or within about 20% and as the square, for the pure crystal's). So near a sharp resonance it can be far from the rate at that very frequency. Mass and bonds interfere, so their separate parts don't add up to the whole. A resonance here is a frequency at which one scattering channel's phase shift rises through an odd multiple of π/2, where that channel scatters as strongly as it can. It may be sharp or very broad, and is counted only if the shift goes on by at least 0.1π before it falls back. The shifts are found with the crystal's spectrum smoothed over about 0.2% of its highest frequency, so a resonance that needs a sharper feature of that spectrum, such as a flat band's edge, isn't counted. In 200 tests on coarser grids of frequencies and wavevectors, 96% gave the same result within 3%. In the others the lowest resonance moved by up to 60%, or was found on only one grid.", "The pure crystal was relaxed in each method, at 0 K and with no thermal expansion. HSE06's was relaxed in r²SCAN with the hybrid's change in the forces and stress added, as found in a supercell of 64 atoms.", "Its harmonic force constants come from moving each atom by ±0.02 Å, in r²SCAN in a supercell of 216 atoms. HSE06's and PBEsol's are those, plus the method's own difference from r²SCAN in 64 atoms. Each supercell has one k-point, away from Γ, and a cutoff of 420 eV. The dipoles' long-range part has VASP's Born charges in PBEsol, and the electronic permittivity in r²SCAN from our DFT code. It's multiplied by 1.02 in HSE06 and 0.92 in PBEsol, as fitted to their distant force constants.", "Its third- and fourth-order constants were fitted to the forces in small, randomly shaken supercells, in r²SCAN and in PBEsol. HSE06 has no fit of its own. It takes r²SCAN's, with the third order multiplied by 1.02, the ratio of the two methods' cubic forces in one shaken supercell.", "The conductivity is the lattice's alone, with three-phonon, four-phonon and natural isotope scattering, and is a mean over directions unless one is named. Relaxation times were summed over a mesh of 29,791 wavevectors, except in the three lowest branches, which our own script summed over 6,000 distinct ones that crowd towards Γ. There the three- and four-phonon rates are interpolated, with the three-phonon ones near Γ calculated on meshes two and four times as fine. For longer waves than were calculated, both are taken to fall as the square of the frequency. What the full solution of the Boltzmann equation adds to the relaxation times' result was taken from a mesh of 9,261 wavevectors, and the tunnelling between branches was added."], "known_error": "This method missed our pass mark against measurements at 300 K. For 11 impurities that give few free carriers, r²SCAN's added thermal resistivity is typically off by a factor of 1.6, either way, where the mark was 1.5. The worst three are off by 2.5 to 3, and the conductivity itself typically by 22%. Of 21 pairs of their samples that differ clearly, 15 are in the right order. A twelfth impurity gave no result. No interstitial is in that check. It's much worse for dopants that give free carriers. For five in Si, 3C-SiC and GaN, the measured added resistivity is typically four times r²SCAN's, and can be far more, probably because the carriers' own scattering is left out. So these values aren't those of a crystal with that many free carriers. The change in the force constants is cut off beyond the nearest atoms, in every method alike. Against r²SCAN's own forces for a frozen sound wave, on ten dopants, that put the bonds' part of the scattering off by about 10% in the middle of the acoustic band, and by a typical factor of 1.5 (2.7 at worst) at the lowest frequencies tested, either way. Against published calculations of 12 defects, r²SCAN's added resistivity is within 40% for nine. For three shallow dopants it's about two to four times smaller than theirs, which we haven't explained."}, "structure": {"host": {"sites_in_r²SCAN": [["Si", "4a", 0.0, 0.0, 0.0], ["C", "4c", 0.25, 0.25, 0.25]], "starting_structure": "a measured one from the Crystallography Open Database"}, "the_guest's_place_in_r²SCAN_as_fractions_of_the_cell": [0.28, 0.782, 0.77], "nearby_atoms_in_r²SCAN_in_Å_from_the_guest_with_x_along_a_and_y_in_the_plane_of_a_and_b": [["P", 0.0, 0.0, 0.0], ["C", 0.92, 1.56, -0.28], ["Si", -1.38, 1.11, 1.19], ["Si", 1.13, -1.39, 1.16], ["Si", -1.29, -1.3, -1.34], ["Si", 0.87, 0.96, -1.88], ["C", 2.1, -0.15, 2.17], ["C", -0.15, 2.09, 2.2], ["C", 2.22, 2.12, 0.18], ["C", -2.33, 2.06, -0.09], ["C", 2.09, -2.36, -0.09], ["C", -0.12, -2.35, 2.13], ["C", -2.36, -0.13, 2.15], ["C", 2.1, -0.22, -2.43], ["C", -2.29, -2.29, -0.09], ["C", -0.12, -2.34, -2.32], ["C", -2.35, -0.13, -2.33], ["C", -0.3, 2.1, -2.56]]}, "notes": {"on all the methods": ["These values are for this defect alone, spread at random, with no clusters or precipitates. The higher concentrations may be far more than the crystal can dissolve.", "A charged defect comes with free carriers or with other defects that balance its charge, and their own scattering is left out, as is any heat that carriers conduct. For a shallow dopant, the free carriers can scatter more than the dopant does.", "The charge's pull on the ions is included only within the supercell. In 16 tests in r²SCAN, carrying it on to 11 Å by Coulomb's law typically raised the added resistivity by about 10% (from −4 to +21%), so it's probably a little low here, unless other charges screen that pull. The rates at the lowest frequencies typically rose by half, and at most nearly threefold, while some others fell. In 56 more tests it moved the lowest resonance by over 10% in about a tenth, and at most by a factor of two.", "Spin–orbit coupling is left out.", "In r²SCAN, the added resistivity at 1e20 per cm³ changes by 6.7% without the finest mesh of wavevectors, by relaxation times, and by 0.84% if the second neighbours' own force constants come from the strain alone.", "In the small supercell, one k-point leaves a force of up to 0.37 eV/Å in r²SCAN on the structure that was relaxed with several. So the defect feels its periodic images strongly there, and the other methods' differences from r²SCAN are less sure.", "The pure crystal's own force constants and scattering rates were calculated once beforehand, in 93 core-hours, which the runs below leave out.", "VASP prints its BRMIX warning once in a charged cell's first, rough run, since that starts from neutral atoms' density. That one is harmless."]}, "run_times": ["r²SCAN relaxation in VASP, 3 runs (65 to 217 atoms): 80 to 1,090 s each on 32 vCPUs (AMD EPYC, Intel Xeon).", "r²SCAN relaxation in VASP (65 atoms): 32 s on 16 vCPUs (AMD EPYC).", "r²SCAN force constants in VASP, 2 runs (65 atoms): 518 to 1,832 s each on 16 vCPUs (AMD EPYC).", "the change in the force constants, and the supercell's stability, 8 runs: 2 s each on 4 vCPUs (AMD EPYC, Intel Xeon).", "r²SCAN force constants in VASP, 10 runs (217 atoms): 637 to 1,462 s each on 32 vCPUs (AMD EPYC, Intel Xeon).", "the T-matrix, and the Boltzmann equation in phono3py, 3 runs: 403 to 457 s each on 16 vCPUs (AMD EPYC).", "the scattering's phase shifts, for any resonances, 3 runs: 59 to 117 s each on 16 vCPUs (AMD EPYC, Intel Xeon).", "HSE06 relaxation in VASP (65 atoms): 186 s on 16 vCPUs (AMD EPYC).", "HSE06 force constants in VASP, 2 runs (65 atoms): 538 to 1,575 s each on 16 vCPUs (AMD EPYC, Intel Xeon).", "PBEsol relaxation in VASP (65 atoms): 58 s on 16 vCPUs (AMD EPYC).", "PBEsol force constants in VASP (65 atoms): 653 s on 16 vCPUs (AMD EPYC)."]}